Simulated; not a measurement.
{"formula": "CuNiAlF6", "space_group": "P-31c", "property": "electric field gradients and quadrupole couplings", "method": {"name": "r²SCAN+U (U = 2.4 eV on Ni)", "program": "our DFT code", "known_error": "In our tests on 74 crystals, none a known magnet or with a U, 83 quadrupole couplings lay typically 10% from the measured ones, but small ones can be far off, and in four salts with nearly degenerate d orbitals Fe's Mössbauer splittings were mostly 1.6 to 3 times too large."}, "notes": ["The gradients are for atoms at rest. Vzz is the tensor's principal value of largest size. A coupling is the size of eQVzz/h, for the isotope's tabulated quadrupole moment Q (Stone, IAEA, INDC(NDS)-0833, 2021).", "The gradient at Ni is less sure than the known error says. In our repeats of gradients over 0.3 × 10²¹ V/m² that passed our other checks, our DFT code's and VASP's sizes differed by over a quarter at 17 of 48 sites of Ni and 12 of 44 of Ir, against 4% of all others.", "The gradients are those of the magnetic state, whose order, uneven filling of the orbitals or slight distortion can give a site a gradient or an asymmetry that the structure's symmetry forbids. Where it makes a site's atoms differ, the largest is given. An NQR line leaves out the hyperfine field of that order, which would split it.", "The remaining notes are on the crystal's structure and ground state.", "In our tests on five chlorides and bromides, the gap in r²SCAN with a U was up to 1.5 eV too narrow. We have tested no fluoride, whose gap may be several eV too narrow.", "r²SCAN+U can choose the wrong magnetic order, or give one to a crystal that really has none."], "caution": "The crystal's structure or ground state is in some doubt; see the notes after the results.", "structure": {"cell": {"a": 5.07, "c": 9.211}, "sites": [["Cu", "2b", 0, 0, 0], ["Ni", "2c", "1/3", "2/3", 0.25], ["Al", "2d", "2/3", "1/3", 0.25], ["F", "12i", 0.0292, 0.3767, 0.6402]], "relaxed_in": "r²SCAN+U (U = 2.4 eV on Ni)", "starting_structure": "a calculated one from the Alexandria database"}, "values": {"sites": {"Cu": {"Vzz_1e21_V_per_m2": -0.125, "asymmetry": 0.0, "Vzz_axis": "along c", "isotope": "63Cu", "quadrupole_coupling_size_MHz": 0.666, "highest_NQR_line_MHz": 0.333}, "Ni": {"Vzz_1e21_V_per_m2": 0.52, "asymmetry": 0.0, "isotope": "61Ni", "quadrupole_coupling_size_MHz": 2.05, "highest_NQR_line_MHz": 1.03}, "Al": {"Vzz_1e21_V_per_m2": 0.39, "asymmetry": 0.0, "isotope": "27Al", "quadrupole_coupling_size_MHz": 1.37, "highest_NQR_line_MHz": 0.412}, "F": {"Vzz_1e21_V_per_m2": -7.77, "asymmetry": 0.28}}}, "ground_state": {"method": "r²SCAN+U", "program": "our DFT code", "energy_above_hull_meV_per_atom": 138, "magnetic_order": "antiferromagnetic", "kind_of_order_is_decided_in_this_method": false}, "notes_on_the_results": {"notes": ["By Löwdin's projections, Cu's d orbitals hold 9.96 electrons, and dxy + dx²−y² − (dxz + dyz)/2 − dz² is 0.00, with z along the axis of Vzz. These counts move charge from anions to cations, so they compare only between sites with like neighbours, and to about 0.03 electron. A positive imbalance makes Vzz more positive, but uneven p orbitals, which aren't counted, often outweigh it.", "The remaining notes are on the crystal's structure and ground state.", "The magnetic order is undecided, since the lowest states are too close to rank with confidence."]}, "run_times": {"this_property": ["Our DFT code, r²SCAN+U single point with electric field gradients (18 atoms, 256 k-points, spin-polarised): 29 s on 16 vCPUs (AMD EPYC).", "Our DFT code, r²SCAN+U single point (18 atoms, 256 k-points, spin-polarised): 31 s on 16 vCPUs (AMD EPYC).", "Together these used 16 vCPU-minutes."]}}